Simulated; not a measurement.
{"formula": "C4H4Br4O4Pb3", "space_group": "Pbcn", "property": "band gap", "method": {"name": "HSE06, without phonons or spin–orbit coupling, but for the values that name the coupling", "program": "dft", "known_error": "In our tests on ten halides of Tl or Pb, HSE06 without spin–orbit coupling missed the measured gap by 0.3 eV on average, either way."}, "notes": ["HSE06's band edges were sought on its k-mesh, at points where the ground state's bands lie at or near their edges, and where its own levels pointed to a narrower gap. So a place that symmetry doesn't fix is usually taken from those bands, and is only rough.", "The change that spin–orbit coupling makes to the gap is from HSE06 made self-consistent with it.", "HSE06's band edges weren't searched for again with the coupling, so its gap with that may really be narrower.", "In our tests on five halides of Tl or Pb, HSE06's gap with the coupling was 0.4 to 1.0 eV narrower than the measured one.", "Coordinates of k are in the reciprocal axes of the conventional cell."], "caution": "The crystal's structure or ground state is in some doubt; see the notes after the results.", "values": {"band_gap_eV": 4.14, "gap_type": "indirect", "valence_top_at": "near k = (0.2, 0, 0.04)", "conduction_bottom_at": "near k = (0.44, 0.44, 0.22)", "least_direct_gap_eV": 4.19, "least_direct_gap_at": "near k = (0.16, 0, 0.01)", "band_gap_with_spin_orbit_eV": 3.54, "gap_type_with_spin_orbit": "direct, or nearly so", "least_direct_gap_with_spin_orbit_eV": 3.54}, "structure": {"cell": {"a": 8.142, "b": 14.698, "c": 10.666}, "sites": [["Pb", "4c", 0, 0.015, 0.25], ["Pb", "8d", 0.1343, 0.2489, 0.5583], ["H", "8d", 0.0811, 0.4658, 0.3798], ["H", "8d", 0.0918, 0.4672, 0.6625], ["C", "8d", 0.0266, 0.4693, 0.1809], ["C", "8d", 0.1396, 0.3912, 0.152], ["O", "8d", 0.0838, 0.3191, 0.1044], ["O", "8d", 0.2077, 0.1014, 0.6758], ["Br", "8d", 0.1363, 0.0963, 0.989], ["Br", "8d", 0.2378, 0.3337, 0.8234]], "relaxed_in": "r²SCAN+rVV10", "starting_structure": "a measured one from the Crystallography Open Database"}, "measured": ["The measured optical gap is 3.71 eV, at an unstated temperature, from a Tauc plot of absorption, taken here to be of the form with space group Pbcn (Sun et al., Advanced Science, 2023).", "A measured optical gap includes the effect of vibrations, which usually narrow it, by as much as 1 eV in the widest gaps. The exciton's binding lowers it too, and only some calculations include that. It can lie above a calculated one where the gap is indirect or forbidden, or where it is read from a Tauc plot, which depends on the kind of transition that is assumed."], "ground_state": {"method": "r²SCAN+rVV10", "program": "dft", "energy_above_hull_meV_per_atom": 74, "band_gap_eV": 3.61, "band_gap_with_spin_orbit_eV": 3.02, "magnetic_order": "none"}, "notes_on_the_results": {"notes": ["At their nearest, the two edges' k-points lie 0.29 Å⁻¹ apart.", "The remaining notes are on the crystal's structure and ground state.", "The ground state's band edges weren't searched for again with spin–orbit coupling, so its gap with that may be too wide."]}, "run_times": {"this_property": ["HSE06 single point with band energies, 2 runs (76 atoms, 4 k-points): 44 s (bands at 3 k-points) and 66 s (bands at 9 k-points) on 32 vCPUs (AMD EPYC).", "HSE06+SOC single point with band energies (76 atoms, 4 k-points, bands at 3 k-points): 13 min on 32 vCPUs (Intel Xeon).", "Together these used 7.8 vCPU-hours."]}}